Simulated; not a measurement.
{"material": "amorphous Ga₀.₈Nb₀.₂O₁.₇ on monolayer MoS₂", "family": "amorphous insulators on monolayer channels", "design": {"channel": "MoS2", "host": "Ga", "guest": "Nb", "share": 0.2, "nitrogen": 0}, "what": "one periodic stack of amorphous Ga₀.₈Nb₀.₂O₁.₇ and monolayer MoS₂, with two interfaces", "formula": "Ga40Mo12Nb10H8O89S24", "method": "A stack is periodic, with one perfect trigonal prismatic sheet of 12 formula units between the two faces of a film of the insulator. The film was melted and quenched alone by the learned potential PET-MAD, with every mass set to 25 u, and four hydrogens on each face, which extra anions balance (two H₂O in an oxide). Restraints kept it within 21 Å, the anions apart, and each hydrogen on an anion near its face. That potential, with D3's dispersion, laid the sheet on the film and set the stack's height. Then r²SCAN+rVV10 relaxed its atoms for up to about eight steps at Γ, and r²SCAN at one other k-point lined up the sheet and the film's middle by the potentials at their atoms. The insulator's edges are medians over 6 cells of the glass alone, which PET-MAD quenched and r²SCAN relaxed. They are from PBE0 with 1/ε∞ of exact exchange, in one snapshot of PET-MAD's zero-point and 300 K vibrations. The sheet is cut from the 2H crystal, as r²SCAN+rVV10 relaxes that. Its edges are the free sheet's in HSE06, each moved as spin–orbit coupling moves r²SCAN's. The code is our DFT code, but for the crystal, the spin–orbit shifts and the glass's ε∞, which are VASP's.", "check_against_measurements": {"summary": "This method failed its check, against 20 barriers for holes by photoemission on MoS₂ and WS₂ of one or more layers. A change of insulator was 1.31 eV off (root mean square), where 0.5 was allowed and predicting no change gives 1.28. The values were 1.0 eV off, and the worst, one each of TiO₂ and ZnO, 2.5 eV. Three changes of channel on silica were 0.95 eV off, against 0.57. Six conduction edges by internal photoemission were from 0.4 eV too low to 1.4 eV too high. These figures are from before hydrogen was tethered to the anions in the melt. The channel's gap, which the barrier for electrons subtracts, is unchecked, as are the density, the permittivity and the bonds.", "properties": {}}, "caveats": ["The barriers rest on the dipoles of the film's faces, which the potential and the assumed amount of hydrogen set, and the standard errors leave that out. The potential feels no long-range field, and nothing keeps a film unpolarised. So a stack's barriers are for the film's middle, between faces whose own can differ by 2 eV. An insulator that is grown on a sheet may meet it quite differently, and its screening of the sheet's gap isn't included.", "A stack has a gap if r²SCAN gives it over 0.3 eV at its one k-point. The others are averaged in, and the mean is unsound if they are the majority.", "By our own rule, a cell is partly crystallised if its cations' strongest Bragg peak is over half a perfect crystal's. Glassy ones have 0.15 to 0.4 of it, and some lie between.", "The hybrid's gaps of these glasses can miss those of real films by about 2 eV either way. Silica's is 9.9 eV against a measured 8.9 (Afanas'ev and Stesmans, 2000).", "The quick quench leaves defects in some films, such as molecules of water, or silicon with under four anions."], "this_stack": {"electron_barrier_ev": 1.079, "hole_barrier_ev": 2.24, "r2scan_gap_at_one_k_point_ev": 2.092}, "mean_of_all_stacks": {"electron_barrier_ev": 0.733, "hole_barrier_ev": 2.585, "percent_with_a_gap": 100.0}, "partly_crystallised": false, "strongest_bragg_peak_of_the_cations": 0.222, "closest_pair_across_without_hydrogen": {"atoms": "S–Ga", "angstrom": 2.76}, "hydrogens_on_no_anion": 0, "oxygens_with_two_or_more_hydrogens": 1, "quench_ps": 15.0, "structure_from_learned_potential": {"lattice_angstrom": [[11.0, 0.0, 0.0], [-5.5, 9.526, 0.0], [0.0, 0.0, 25.342]], "sites_fractional": [["Mo", 0.1566, 0.6664, 0.0579], ["S", 0.8228, 0.3335, 0.9974], ["S", 0.8253, 0.3334, 0.1201], ["Mo", 0.326, 0.0019, 0.0583], ["S", 0.9891, 0.666, 0.9974], ["S", 0.9922, 0.6682, 0.12], ["Mo", 0.1589, 0.1679, 0.058], ["S", 0.8249, 0.8342, 0.997], ["S", 0.8237, 0.8341, 0.1198], ["Mo", 0.3258, 0.5001, 0.0575], ["S", 0.9913, 0.1662, 0.9966], ["S", 0.9925, 0.168, 0.1195], ["Mo", 0.4927, 0.8334, 0.0578], ["S", 0.1575, 0.5001, 0.9964], ["S", 0.1573, 0.5003, 0.1182], ["Mo", 0.4916, 0.3337, 0.0592], ["S", 0.1588, 0.0009, 0.9969], ["S", 0.1601, 0.0028, 0.1192], ["Mo", 0.6582, 0.6676, 0.0585], ["S", 0.3265, 0.3332, 0.9967], ["S", 0.3244, 0.3342, 0.1194], ["Mo", 0.8251, 0.0006, 0.0584], ["S", 0.4934, 0.6677, 0.9962], ["S", 0.4914, 0.6668, 0.1188], ["Mo", 0.6577, 0.1669, 0.059], ["S", 0.3241, 0.834, 0.9972], ["S", 0.3251, 0.833, 0.1192], ["Mo", 0.8237, 0.5003, 0.0593], ["S", 0.4933, 0.1691, 0.9977], ["S", 0.4914, 0.1671, 0.1206], ["Mo", 0.9912, 0.8344, 0.0584], ["S", 0.6578, 0.501, 0.9982], ["S", 0.6574, 0.5017, 0.1206], ["Mo", 0.9903, 0.3325, 0.0578], ["S", 0.659, 0.0017, 0.9971], ["S", 0.6578, 0.9994, 0.1198], ["Nb", 0.2591, 0.4463, 0.4556], ["O", 0.2905, 0.4154, 0.5282], ["O", 0.8887, 0.7657, 0.3356], ["Ga", 0.3267, 0.9748, 0.5187], ["Ga", 0.5456, 0.1574, 0.2801], ["O", 0.4954, 0.9191, 0.7006], ["O", 0.4672, 0.0794, 0.7843], ["O", 0.0647, 0.5192, 0.5835], ["O", 0.3033, 0.9418, 0.594], ["Ga", 0.2635, 0.8299, 0.8815], ["O", 0.2974, 0.4953, 0.2068], ["O", 0.7836, 0.9599, 0.7343], ["O", 0.2653, 0.9741, 0.3943], ["Ga", 0.577, 0.6829, 0.2966], ["O", 0.6404, 0.1872, 0.3463], ["Ga", 0.3274, 0.879, 0.3517], ["Ga", 0.2229, 0.3124, 0.5864], ["O", 0.2786, 0.7984, 0.8047], ["O", 0.9774, 0.7547, 0.4239], ["Ga", 0.2485, 0.438, 0.2737], ["Ga", 0.7665, 0.8342, 0.5055], ["O", 0.7913, 0.2966, 0.4597], ["O", 0.1696, 0.003, 0.8114], ["O", 0.6716, 0.3275, 0.2401], ["Ga", 0.6173, 0.125, 0.4594], ["O", 0.1413, 0.7557, 0.3353], ["O", 0.9643, 0.877, 0.5176], ["O", 0.5368, 0.2276, 0.4329], ["O", 0.6946, 0.6326, 0.262], ["O", 0.0944, 0.0066, 0.6597], ["O", 0.0614, 0.1536, 0.5649], ["Ga", 0.4598, 0.4397, 0.3676], ["Ga", 0.2875, 0.0606, 0.6459], ["O", 0.6982, 0.6546, 0.7624], ["O", 0.8574, 0.2565, 0.5599], ["O", 0.1828, 0.3754, 0.3893], ["Ga", 0.524, 0.2549, 0.7547], ["O", 0.5377, 0.6926, 0.6807], ["Nb", 0.9271, 0.4102, 0.5115], ["O", 0.4057, 0.5226, 0.3149], ["Ga", 0.2514, 0.1486, 0.2952], ["Nb", 0.5598, 0.7977, 0.4158], ["O", 0.3706, 0.0126, 0.8956], ["O", 0.5327, 0.7694, 0.796], ["O", 0.1177, 0.1915, 0.7362], ["O", 0.553, 0.509, 0.6215], ["Ga", 0.7305, 0.0831, 0.3357], ["Nb", 0.619, 0.5675, 0.7012], ["O", 0.035, 0.715, 0.6266], ["Ga", 0.5455, 0.9007, 0.2644], ["O", 0.2464, 0.42, 0.6498], ["Nb", 0.9279, 0.1406, 0.72], ["O", 0.1582, 0.2529, 0.2876], ["O", 0.9053, 0.1394, 0.3625], ["Ga", 0.183, 0.7216, 0.5846], ["O", 0.0785, 0.7848, 0.8797], ["Ga", 0.4722, 0.9508, 0.6262], ["O", 0.6318, 0.8727, 0.3303], ["O", 0.9188, 0.6091, 0.2528], ["O", 0.4985, 0.1453, 0.6385], ["Nb", 0.8293, 0.078, 0.5803], ["Ga", 0.3652, 0.9155, 0.7474], ["O", 0.5914, 0.405, 0.3355], ["O", 0.5647, 0.5661, 0.8592], ["Ga", 0.2904, 0.313, 0.6965], ["O", 0.4414, 0.283, 0.8206], ["O", 0.0608, 0.1317, 0.4412], ["O", 0.3473, 0.742, 0.6164], ["O", 0.4278, 0.4578, 0.7397], ["O", 0.5839, 0.8032, 0.4868], ["Nb", 0.9879, 0.8047, 0.8216], ["O", 0.1186, 0.5101, 0.2775], ["O", 0.93, 0.4935, 0.7012], ["O", 0.2819, 0.4628, 0.8307], ["O", 0.427, 0.4079, 0.4431], ["O", 0.093, 0.0283, 0.3346], ["Ga", 0.5897, 0.4654, 0.4846], ["O", 0.3413, 0.182, 0.7195], ["Ga", 0.9865, 0.8159, 0.6709], ["O", 0.3751, 0.6207, 0.4358], ["O", 0.687, 0.6362, 0.5232], ["O", 0.9876, 0.8509, 0.7443], ["O", 0.5981, 0.6489, 0.3781], ["O", 0.7701, 0.8661, 0.5833], ["Ga", 0.6922, 0.3574, 0.3861], ["Ga", 0.0843, 0.067, 0.5055], ["Ga", 0.0975, 0.1957, 0.3607], ["O", 0.3931, 0.1687, 0.2576], ["Nb", 0.5637, 0.3305, 0.6097], ["Nb", 0.2529, 0.6034, 0.8029], ["O", 0.5062, 0.0257, 0.5129], ["O", 0.8937, 0.2626, 0.7562], ["Ga", 0.073, 0.8696, 0.3674], ["Ga", 0.3431, 0.6128, 0.6632], ["Nb", 0.8919, 0.4457, 0.77], ["O", 0.7108, 0.4499, 0.8843], ["Ga", 0.7315, 0.4853, 0.2838], ["O", 0.2404, 0.9194, 0.7026], ["O", 0.832, 0.0393, 0.5057], ["O", 0.4161, 0.9465, 0.2891], ["O", 0.7175, 0.5138, 0.4302], ["O", 0.3314, 0.2488, 0.6236], ["Ga", 0.5936, 0.8413, 0.7289], ["O", 0.2948, 0.6802, 0.8843], ["O", 0.8498, 0.4655, 0.3407], ["Ga", 0.8889, 0.7621, 0.263], ["O", 0.6517, 0.015, 0.6051], ["Ga", 0.1578, 0.0279, 0.7377], ["O", 0.9208, 0.1673, 0.6498], ["Ga", 0.3539, 0.0949, 0.8379], ["O", 0.6805, 0.0248, 0.4184], ["Ga", 0.867, 0.0578, 0.4306], ["Ga", 0.0068, 0.7451, 0.4927], ["O", 0.2648, 0.092, 0.4915], ["Ga", 0.7891, 0.6924, 0.3975], ["O", 0.0012, 0.9247, 0.2309], ["O", 0.2743, 0.6138, 0.7303], ["Ga", 0.9368, 0.5192, 0.6299], ["Ga", 0.3476, 0.1541, 0.4221], ["O", 0.7557, 0.4167, 0.6092], ["O", 0.1844, 0.785, 0.5148], ["O", 0.3195, 0.2426, 0.3651], ["O", 0.8435, 0.8294, 0.8483], ["Ga", 0.423, 0.4355, 0.8143], ["O", 0.6805, 0.0865, 0.2615], ["O", 0.5165, 0.7413, 0.2377], ["O", 0.9129, 0.6187, 0.7983], ["O", 0.5425, 0.3335, 0.5382], ["O", 0.7055, 0.3414, 0.7876], ["O", 0.0619, 0.498, 0.8113], ["O", 0.0887, 0.4537, 0.477], ["O", 0.7934, 0.6909, 0.6589], ["Ga", 0.6656, 0.7348, 0.8227], ["O", 0.901, 0.5635, 0.5158], ["Ga", 0.0154, 0.5848, 0.3091], ["O", 0.7895, 0.8551, 0.4284], ["O", 0.6048, 0.3874, 0.6987], ["O", 0.4253, 0.8455, 0.3992], ["Ga", 0.697, 0.6785, 0.5941], ["H", 0.3798, 0.5896, 0.2099], ["H", 0.0259, 0.9094, 0.1961], ["H", 0.1275, 0.5378, 0.2407], ["H", 0.75, 0.3196, 0.2273], ["H", 0.677, 0.3867, 0.914], ["H", 0.6944, 0.3919, 0.8529], ["H", 0.2681, 0.6173, 0.9142], ["H", 0.6242, 0.5255, 0.8724]]}, "structure_after_r2scan": {"lattice_angstrom": [[11.0, 0.0, 0.0], [-5.5, 9.526, 0.0], [0.0, 0.0, 25.342]], "sites_fractional": [["Mo", 0.106, 0.6567, 0.0546], ["S", 0.7732, 0.3243, 0.9941], ["S", 0.7752, 0.3242, 0.1169], ["Mo", 0.2755, 0.9927, 0.054], ["S", 0.9385, 0.6561, 0.9934], ["S", 0.9415, 0.6592, 0.1168], ["Mo", 0.1077, 0.1584, 0.0541], ["S", 0.7741, 0.8246, 0.993], ["S", 0.7752, 0.8252, 0.1167], ["Mo", 0.274, 0.491, 0.0548], ["S", 0.9402, 0.1576, 0.993], ["S", 0.9414, 0.1577, 0.1164], ["Mo", 0.4416, 0.8248, 0.0542], ["S", 0.107, 0.4905, 0.9929], ["S", 0.1073, 0.4911, 0.1164], ["Mo", 0.4406, 0.3249, 0.0561], ["S", 0.108, 0.9917, 0.9923], ["S", 0.1095, 0.9926, 0.1149], ["Mo", 0.6086, 0.6586, 0.0552], ["S", 0.2757, 0.3252, 0.9931], ["S", 0.2722, 0.3241, 0.1167], ["Mo", 0.7741, 0.9912, 0.0549], ["S", 0.4423, 0.6573, 0.9934], ["S", 0.4414, 0.6589, 0.1154], ["Mo", 0.6069, 0.1577, 0.0556], ["S", 0.2729, 0.8234, 0.9931], ["S", 0.2743, 0.8247, 0.1157], ["Mo", 0.774, 0.4915, 0.0559], ["S", 0.4429, 0.1619, 0.994], ["S", 0.44, 0.157, 0.1173], ["Mo", 0.941, 0.8246, 0.0543], ["S", 0.607, 0.4908, 0.9946], ["S", 0.6075, 0.4923, 0.1178], ["Mo", 0.9411, 0.3243, 0.0548], ["S", 0.6081, 0.9926, 0.9931], ["S", 0.6068, 0.9898, 0.1168], ["Nb", 0.2723, 0.4518, 0.4565], ["O", 0.304, 0.4236, 0.5295], ["O", 0.9005, 0.769, 0.3368], ["Ga", 0.3397, 0.9769, 0.5193], ["Ga", 0.5597, 0.1586, 0.2819], ["O", 0.5069, 0.9208, 0.7015], ["O", 0.479, 0.0807, 0.7842], ["O", 0.0787, 0.5226, 0.5839], ["O", 0.3161, 0.9438, 0.5946], ["Ga", 0.2757, 0.8311, 0.8843], ["O", 0.2996, 0.5025, 0.2071], ["O", 0.7956, 0.9617, 0.735], ["O", 0.2758, 0.9761, 0.3969], ["Ga", 0.5868, 0.6824, 0.2978], ["O", 0.6544, 0.1894, 0.3482], ["Ga", 0.3393, 0.8817, 0.3545], ["Ga", 0.2365, 0.3163, 0.5868], ["O", 0.2873, 0.799, 0.8056], ["O", 0.9879, 0.756, 0.4252], ["Ga", 0.2577, 0.4393, 0.2738], ["Ga", 0.778, 0.8357, 0.5065], ["O", 0.8028, 0.2989, 0.4603], ["O", 0.1834, 0.0051, 0.8122], ["O", 0.6857, 0.3292, 0.2423], ["Ga", 0.6289, 0.1256, 0.4594], ["O", 0.154, 0.7571, 0.3376], ["O", 0.9761, 0.8777, 0.5191], ["O", 0.5477, 0.2289, 0.4342], ["O", 0.7043, 0.6319, 0.2639], ["O", 0.1071, 0.0087, 0.6605], ["O", 0.0756, 0.157, 0.5651], ["Ga", 0.4707, 0.4417, 0.3684], ["Ga", 0.2997, 0.0623, 0.6465], ["O", 0.7108, 0.6557, 0.7632], ["O", 0.8734, 0.2598, 0.5605], ["O", 0.1926, 0.3715, 0.3924], ["Ga", 0.5365, 0.2563, 0.7551], ["O", 0.55, 0.6941, 0.6815], ["Nb", 0.9393, 0.4125, 0.5116], ["O", 0.4143, 0.5225, 0.3155], ["Ga", 0.2679, 0.1529, 0.2963], ["Nb", 0.5705, 0.7994, 0.4169], ["O", 0.3882, 0.0147, 0.8952], ["O", 0.5457, 0.7707, 0.7963], ["O", 0.1297, 0.1934, 0.7375], ["O", 0.5667, 0.5109, 0.6226], ["Ga", 0.7422, 0.0833, 0.3377], ["Nb", 0.631, 0.5692, 0.7022], ["O", 0.047, 0.7186, 0.6261], ["Ga", 0.5562, 0.9007, 0.2666], ["O", 0.2593, 0.4225, 0.6507], ["Nb", 0.9401, 0.1418, 0.7204], ["O", 0.1727, 0.2548, 0.2884], ["O", 0.9188, 0.1389, 0.363], ["Ga", 0.1967, 0.725, 0.5852], ["O", 0.0915, 0.7865, 0.8808], ["Ga", 0.4855, 0.9539, 0.6272], ["O", 0.6413, 0.8729, 0.3323], ["O", 0.9317, 0.6131, 0.2545], ["O", 0.5098, 0.1463, 0.6397], ["Nb", 0.8426, 0.0806, 0.5807], ["Ga", 0.3755, 0.9151, 0.7484], ["O", 0.6019, 0.4055, 0.337], ["O", 0.578, 0.5687, 0.8596], ["Ga", 0.3018, 0.3146, 0.6974], ["O", 0.4541, 0.2852, 0.8208], ["O", 0.0728, 0.1251, 0.441], ["O", 0.3602, 0.7447, 0.6174], ["O", 0.4397, 0.4597, 0.7403], ["O", 0.5947, 0.8025, 0.4879], ["Nb", 0.0023, 0.8078, 0.8225], ["O", 0.1238, 0.506, 0.2795], ["O", 0.944, 0.5018, 0.701], ["O", 0.2956, 0.4662, 0.831], ["O", 0.4378, 0.4102, 0.4443], ["O", 0.1079, 0.0286, 0.334], ["Ga", 0.6006, 0.4675, 0.4856], ["O", 0.3531, 0.184, 0.72], ["Ga", 0.9996, 0.8177, 0.6719], ["O", 0.3854, 0.6238, 0.4323], ["O", 0.6984, 0.6376, 0.5244], ["O", 0.0007, 0.8538, 0.7452], ["O", 0.6088, 0.6497, 0.3787], ["O", 0.7809, 0.8677, 0.584], ["Ga", 0.7037, 0.3594, 0.3874], ["Ga", 0.0964, 0.067, 0.5066], ["Ga", 0.11, 0.194, 0.3611], ["O", 0.4081, 0.1697, 0.2587], ["Nb", 0.5753, 0.3319, 0.6106], ["Nb", 0.2642, 0.6053, 0.8035], ["O", 0.5198, 0.0292, 0.5141], ["O", 0.9062, 0.267, 0.754], ["Ga", 0.0845, 0.871, 0.3688], ["Ga", 0.3558, 0.6151, 0.6639], ["Nb", 0.905, 0.4499, 0.7693], ["O", 0.7302, 0.4612, 0.8833], ["Ga", 0.7431, 0.4872, 0.2854], ["O", 0.2525, 0.9213, 0.7033], ["O", 0.8466, 0.0412, 0.5064], ["O", 0.4278, 0.9476, 0.2918], ["O", 0.7281, 0.5152, 0.4314], ["O", 0.3436, 0.2507, 0.6239], ["Ga", 0.6056, 0.8435, 0.7295], ["O", 0.3114, 0.684, 0.8833], ["O", 0.8611, 0.4703, 0.3428], ["Ga", 0.8978, 0.7635, 0.2642], ["O", 0.6658, 0.019, 0.6066], ["Ga", 0.1706, 0.0306, 0.7385], ["O", 0.9369, 0.1669, 0.65], ["Ga", 0.3682, 0.0972, 0.8384], ["O", 0.6961, 0.0278, 0.4195], ["Ga", 0.8805, 0.057, 0.4311], ["Ga", 0.0184, 0.7458, 0.4939], ["O", 0.2783, 0.0954, 0.4937], ["Ga", 0.8, 0.6931, 0.3983], ["O", 0.9952, 0.9263, 0.231], ["O", 0.2883, 0.6181, 0.7309], ["Ga", 0.9491, 0.5228, 0.6292], ["Ga", 0.3584, 0.1568, 0.4239], ["O", 0.767, 0.4157, 0.6103], ["O", 0.197, 0.7875, 0.5154], ["O", 0.3321, 0.2442, 0.3661], ["O", 0.8576, 0.8319, 0.849], ["Ga", 0.4363, 0.4379, 0.8151], ["O", 0.6918, 0.0864, 0.2634], ["O", 0.5279, 0.7424, 0.2389], ["O", 0.928, 0.623, 0.7981], ["O", 0.554, 0.3363, 0.5392], ["O", 0.7184, 0.3456, 0.7875], ["O", 0.073, 0.4977, 0.8112], ["O", 0.1012, 0.4605, 0.4769], ["O", 0.8059, 0.6944, 0.66], ["Ga", 0.6799, 0.7381, 0.8234], ["O", 0.912, 0.5649, 0.5176], ["Ga", 0.027, 0.5875, 0.3108], ["O", 0.7995, 0.8549, 0.4295], ["O", 0.6153, 0.3882, 0.6991], ["O", 0.4412, 0.8571, 0.4032], ["Ga", 0.7103, 0.6806, 0.5951], ["H", 0.3845, 0.5949, 0.2111], ["H", 0.0206, 0.9149, 0.1957], ["H", 0.1319, 0.5324, 0.2424], ["H", 0.7644, 0.3226, 0.2289], ["H", 0.7104, 0.4028, 0.9142], ["H", 0.7121, 0.4, 0.8527], ["H", 0.3119, 0.6293, 0.9131], ["H", 0.6386, 0.5291, 0.8729]]}, "definitions": "The barrier for holes is the channel's valence edge less the insulator's, and that for electrons is the insulator's conduction edge less the channel's. By our own rule, the glass's valence edge passes over one filled level for every 20 anions, which in oxides usually puts it 0.2 to 0.7 eV under the highest, and with nitrogen can put it further. Its conduction edge passes over up to as many empty levels that are spread over fewer than ten atoms.", "run_times": ["r²SCAN and HSE06 on the channel in our DFT code, 2 runs (3 to 12 atoms): 8 to 30 s each on 16 vCPUs (AMD EPYC, Intel Xeon).", "melt, quench and vibrations of the glass with PET-MAD, 6 runs (119 atoms): 2,538 to 2,994 s each on 4 vCPUs (AMD EPYC).", "r²SCAN relaxation of the glass in our DFT code, 6 runs (119 atoms): 226 to 784 s each on 16 vCPUs (AMD EPYC).", "levels of the glass in our DFT code, once with HSE06 and twice with dielectric-dependent PBE0, 6 runs (119 atoms): 378 to 863 s each on 16 vCPUs (AMD EPYC, Intel Xeon).", "melt and quench of the film with PET-MAD, 16 runs (147 atoms): 2,465 to 3,676 s each on 4 vCPUs (AMD EPYC).", "relaxation of the sheet on the film with PET-MAD and D3, 16 runs (183 atoms): 520 to 2,591 s each on 4 vCPUs (AMD EPYC).", "r²SCAN+rVV10 relaxation of the stack in our DFT code, 16 runs (183 atoms): 68 to 281 s each on 16 vCPUs (AMD EPYC, Intel Xeon)."]}